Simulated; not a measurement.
{"formula": "IrF3", "space_group": "R-3c", "property": "large polarons", "method": {"name": "r²SCAN, by Fröhlich's model and Feynman's solution of it, from the band masses, the Born charges and the vibrations at Γ", "program": "dft", "known_error": "In our tests on six simple semiconductors and halides, the electrons' coupling lay within 20% of the value that follows from measurements in five (listed by Devreese, arXiv:cond-mat/0004497) and was half of it in CuCl (whose measured phonon we took from memory), and holes, edges of d or f bands and compounds of Pb, Bi or Po weren't tested."}, "notes": ["Spin–orbit coupling is left out. Where an edge is made of the levels of Ir, other than s levels, it can change that carrier's mass severalfold, and the other values change with the mass.", "Masses are in electron masses, at the polar phonons' energy from each band edge, and α is the Fröhlich coupling. The model leaves out short-range forces, which can trap a carrier whatever its α.", "Here k is in the reciprocal vectors of the cell that is given.", "The remaining notes are on the crystal's structure and ground state.", "In our tests on compounds of Rh, Ir, Pd, Pt or Au with oxygen or a halogen, the gap in r²SCAN was typically 30 to 50% narrower than HSE06's, which may itself be too wide."], "caution": "Some of these results are doubtful; see the notes after them.", "structure": {"cell": {"a": 4.942, "c": 13.718}, "sites": [["Ir", "6b", 0, 0, 0], ["F", "18e", 0.3302, 0, 0.25]], "relaxed_in": "r²SCAN", "starting_structure": "a measured one from the Crystallography Open Database"}, "values": {"electron_frohlich_coupling": 1.11, "electron_polaron_binding_meV": 83, "electron_polaron_mass_m_e": 4.7, "hole_frohlich_coupling": 0.845, "hole_polaron_binding_meV": 63, "hole_polaron_mass_m_e": 3.2, "mean_longitudinal_polar_phonon_meV": 73}, "ground_state": {"method": "r²SCAN", "program": "dft", "energy_above_hull_meV_per_atom": 0, "magnetic_order": "none"}, "notes_on_the_results": {"notes": ["ε∞ is 4.73 and ε₀ is 5.83, and 1/ε∞ − 1/ε₀, as a mean over directions, is 0.0398. The longitudinal polar modes that screen most lie at about 74 meV.", "Electrons, at the zone-boundary point k = (0, 0.5, 1): the conductivity mass is 3.7, and α uses ⟨√m⟩² = 4.2. Summed over the polar modes, α is 1.11, and with a mean phonon of 73 meV the length √(ħ/2mω) is 3.5 Å. The polaron is bound by 82.7 meV, and its mass is 4.7. With the band's anisotropy, the coupling adds to the polaron's mass, to first order, as α = 1.37 would in a round band. By direction and band, the masses run from about 2.0 to 17 or more, so one mass stands for them only roughly. So heavy a carrier, with so short a length, may really be a small polaron, which this model doesn't describe. Many carriers would lie further from the edge than the band was followed, so the conductivity mass and the polaron's mass are rough.", "Holes, at Γ: the conductivity mass is 2.8, and α uses ⟨√m⟩² = 2.4. Summed over the polar modes, α is 0.85, and with a mean phonon of 73 meV the length √(ħ/2mω) is 4.6 Å. The polaron is bound by 62.7 meV, and its mass is 3.2. So heavy a carrier, with so short a length, may really be a small polaron, which this model doesn't describe.", "Each band within 0.12 eV of an edge is calculated out to 0.4 Å⁻¹ from it, and interpolated smoothly between the calculated directions. The conductivity mass is from the carriers' mean squared speed in those bands, by Boltzmann's weights. Their kT is set to two fifths of the phonons' energy, so that a parabolic band's current would be carried at that energy.", "For the coupling and the range of masses, a band is taken as a parabola in each direction, which understates α and the polaron's mass where it flattens further out. Where it doesn't reach the phonons' energy, the parabola is fitted where it comes nearest to that, and is rough. In the coupling, a split-off band counts by its Boltzmann factor at 300 K, or is left out if it's over 0.04 eV away and flat in some direction. A polaron's mass is the conductivity mass times the factor that Feynman's whole solution gives for the ellipsoid that best fits its band."]}, "run_times": {"this_property": ["r²SCAN DFPT Γ-point phonons, permittivity and Born charges with their ground state (8 atoms, 196 k-points, 256-point k-mesh for the field's response in a reduced basis): 2.3 min on 16 vCPUs (Intel Xeon).", "r²SCAN single point with band energies, 3 runs (8 atoms, 100 k-points): from 6 s (bands at 98 k-points) to 9 s (bands at 169 k-points) on 4 vCPUs, summing to 21 s.", "Together these used 38 vCPU-minutes."]}}